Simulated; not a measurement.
{"formula": "Ba2Sn2Sb2P", "space_group": "C2/m", "property": "orbital make-up of the electronic states", "method": {"name": "r²SCAN+rVV10, with Löwdin's projections of the states", "program": "our DFT code", "known_error": "In our tests on 61 crystals, our DFT code and VASP agreed within 0.05 eV on a centre and 1 point on a share nine times in ten, but another choice of orbitals often changes a share by 10 to 60% of itself, and typically moves a centre by 0.1 eV, or by 0.3 for an early metal's d and 0.7 for a metal's p."}, "notes": ["Our DFT code projects the states on free atoms' orbitals, made orthogonal by Löwdin's method, and our own script averages over energy, so counts and shares are approximate.", "A shell's centre is the mean energy of the middle 80% of its filled states, over all its element's atoms, and its marks are the means around their 10% and 90% points. Its count includes its share of the bonds, so a formally empty shell has one too.", "Energies are from the Fermi level, and states are counted down to −17 eV. A shell may have gaps between its marks, so its centre is a mean and needn't be a level. Weight in a distant band can pull a mark far out, and the centre too.", "Densities of states are of both spins, and are converged to about 5%, except beside narrow peaks and in dips. Those at the Fermi level are averaged over about 0.1 eV, so beside a steep edge they take in its tail.", "The rest of the states lies in shells that aren't named, such as most elements' outer s, or in no orbital, as between the atoms. Most metals' empty p shells aren't projected on, so their neighbours' counts and shares take in part of that weight.", "The empty d shell of Ba is projected on for the shares, and not for the counts.", "The d shell of Ba is wide enough to take in part of the neighbours' states, so its weight at the Fermi level can be too high.", "These states are calculated without spin–orbit coupling, which would split Ba 5p, Sb 5p and Sn 5p."], "structure": {"cell": {"a": 13.092, "b": 4.237, "c": 9.517, "beta": 119.26}, "sites": [["Ba", "4i", 0.4569, 0, 0.7184], ["Sn", "4i", 0.2255, 0, 0.1176], ["Sb", "4i", 0.1662, 0, 0.6465], ["P", "2a", 0, 0, 0]], "relaxed_in": "r²SCAN+rVV10", "starting_structure": "a calculated one from the Alexandria database"}, "values": {"filled_shells": {"Ba 5p": {"electrons_per_atom": 6.0, "centre_eV": -13.43, "lower_mark_eV": -13.6, "upper_mark_eV": -12.9}, "Sn 5s": {"electrons_per_atom": 1.6, "centre_eV": -6.96, "lower_mark_eV": -10.3, "upper_mark_eV": -1.9}, "Sn 5p": {"electrons_per_atom": 2.4, "centre_eV": null, "lower_mark_eV": null, "upper_mark_eV": -0.8}, "Sb 5s": {"electrons_per_atom": 1.7, "centre_eV": -8.56, "lower_mark_eV": -10.0, "upper_mark_eV": -4.9}, "Sb 5p": {"electrons_per_atom": 4.0, "centre_eV": -1.69, "lower_mark_eV": -4.8, "upper_mark_eV": -0.4}, "P 3p": {"electrons_per_atom": 4.4, "centre_eV": -1.98, "lower_mark_eV": -5.5, "upper_mark_eV": -0.6}}, "states_at_the_fermi_level_per_eV_per_atom": 0.27, "mean_states_per_eV_per_atom_in_ranges_from_the_fermi_level": {"−1.5 to 0 eV": 0.7, "−0.3 to 0 eV": 0.58, "0 to 0.3 eV": 0.16, "0 to 1.5 eV": 0.26}, "shares_at_the_fermi_level_percent": {"Sb 5p": 46, "Sn 5p": 16, "P 3p": 12, "Ba 5d": 12, "Sn 5s": 9, "Sb 5s": 1, "the rest": 4}, "states_at_the_fermi_level_per_eV_per_atom_of_its_element": {"Ba 5d": 0.11, "Sn 5s": 0.083, "Sn 5p": 0.15, "Sb 5s": 0.009, "Sb 5p": 0.44, "P 3p": 0.23}}, "ground_state": {"method": "r²SCAN+rVV10", "program": "our DFT code", "energy_above_hull_meV_per_atom": 60, "magnetic_order": "none"}, "notes_on_the_results": {"notes": ["Part of Sn 5p lies far down, among the s bands, which pull its lower mark down to −9.2 eV, and can pull its centre too, which comes out at −3.40 eV, so neither is given as a value.", "Within 1.5 eV of the Fermi level the density of states, per eV and atom and averaged over about 0.1 eV, is highest (0.91) at −0.75 eV. It stays above half of that from −2.18 to −0.08 eV, which reaches beyond those 1.5 eV. Within 1.5 eV of the Fermi level it is lowest (0.13) at +0.30 eV."]}, "run_times": {"this_property": ["Our DFT code, r²SCAN+rVV10 single point with density of states, 2 runs (7 atoms, 9×9×9 k-mesh, 17×17×17 k-mesh for the density of states): 1.9 to 2.1 min each on 16 vCPUs (AMD EPYC).", "Of these, the runs added for the analysis of the shells (methods run: r²SCAN+rVV10) used 31 vCPU-minutes.", "Of these, the runs added for the analysis of the Fermi level (methods run: r²SCAN+rVV10) used 33 vCPU-minutes.", "A calculation may also rest on runs that weren't added for it."]}}